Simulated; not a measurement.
{"formula": "Cs2I4O11", "space_group": "P2_1/c", "property": "point defect", "of": {"defect": "Cl on O's site", "site": ["O", "4e", 0.3975, 0.0349, 0.6078]}, "method": {"name": "HSE06 supercell at one k-point, with the atoms held where r²SCAN left them after a search in PBEsol, and corrected for its size", "program": "VASP 6.6.1, with our DFT code for the band gap and the permittivities, and pydefect 0.10.1 for the correction"}, "notes": ["Charges from +1 to −1 were calculated, in a supercell of 136 atoms whose images lie 14.8 Å apart. There, at one mean-value k-point, away from Γ, VASP relaxed twelve defect structures with PBEsol, and then, with r²SCAN, the best at each charge that the defect held. A relaxation stops, often at its first step in the second functional, once it is predicted to gain under 4 meV more in the first or 8 meV in the second, and that gain is counted. One that runs out of steps may have up to 50 meV left. The size correction (after Kumagai and Oba) uses a static permittivity of 9 to 34 by axis. Of three sites it is on the one that is lowest at a charge of +1, by 0.07 and 1.33 eV in PBEsol. Its other charges were started only there, and on another site its levels may differ. Of the eleven sites that O has, only three were calculated.", "Only the nearest neighbours are listed, so longer bonds may be left out.", "The remaining notes are on the crystal's structure and ground state.", "The gap in r²SCAN is typically 20 to 30% too narrow, by our tests."], "caution": "Some of these results are doubtful; see the notes after them.", "values": {"host_band_gap_eV": 4.33, "stable_charges": null, "transition_levels": [{"charges": "+1/-1", "above_valence_band_eV": null, "below_conduction_band_eV": null}]}, "structure": {"cell": {"a": 12.818, "b": 7.474, "c": 16.241, "beta": 121.85}, "sites": [["Cs", "4e", 0.1247, 0.2459, 0.0606], ["Cs", "4e", 0.37, 0.2474, 0.4288], ["I", "4e", 0.009, 0.5166, 0.2343], ["I", "4e", 0.2324, 0.7207, 0.731], ["I", "4e", 0.27, 0.7232, 0.4953], ["I", "4e", 0.4929, 0.037, 0.738], ["O", "4e", 0.0613, 0.7455, 0.7202], ["O", "4e", 0.0776, 0.5317, 0.8936], ["O", "4e", 0.1074, 0.1147, 0.2501], ["O", "4e", 0.1583, 0.6781, 0.6033], ["O", "4e", 0.1635, 0.548, 0.4208], ["O", "4e", 0.2371, 0.5387, 0.2347], ["O", "4e", 0.3286, 0.7066, 0.9201], ["O", "4e", 0.3867, 0.1142, 0.2433], ["O", "4e", 0.3975, 0.0349, 0.6078], ["O", "4e", 0.3979, 0.5791, 0.5774], ["O", "4e", 0.4109, 0.7452, 0.7521]], "relaxed_in": "r²SCAN", "starting_structure": "a measured one from the Crystallography Open Database"}, "ground_state": {"method": "r²SCAN", "program": "our DFT code", "energy_above_hull_meV_per_atom": 0, "magnetic_order": "none"}, "notes_on_the_results": {"notes": ["VASP then ran HSE06 on three of the defect's structures and on the perfect cell, with the atoms held. Those are the states that were stable in r²SCAN or might become so, and the hybrid hasn't tested any other charge. The valence-band top is the perfect cell's highest level, moved by r²SCAN's step from its k-point to the true top, and the gap of 4.3 eV is HSE06's by our DFT code. These values leave out spin–orbit coupling, which narrows the ground state's gap by 0.07 eV.", "The study in r²SCAN has these doubts. At a charge of −1, but for the move of the conduction-band bottom to HSE06's, electrons are bound hardly more deeply than in the perfect crystal, if at all, and may lie on the host. So that charge isn't counted. Whether a charge more negative than +1 is stable isn't known, since that turns on an energy that this method can't give. The hybrid ran only on its structures, so a level beside a charge of −1 isn't settled here either.", "As the Fermi level rises through the gap, the defect's charge seems to go from +1 to −1. (+1/−1) isn't settled, and came out 2.45 eV above the valence-band top and 1.88 eV below the conduction-band bottom. It takes more than one electron at once (negative U), and there the charge 0 lies 0.52 eV higher.", "Counting from the valence-band top, the study from r²SCAN's energies, in the same gap, has (+1/−1) at 2.53 eV. Not all of that study's levels are settled.", "At a charge of +1, it has 2 I at 2.59 to 3.11 Å, 2 O at 3.09 to 3.15 Å and 2 Cs at 3.33 to 3.65 Å, where O had 2 I at 1.80 to 2.88 Å, 2 O at 2.78 Å and 2 Cs at 3.17 to 3.56 Å, and lies 0.3 Å off the site. At a charge of −1, it has 2 I at 2.60 to 3.02 Å and 2 Cs at 3.37 to 3.62 Å, where O had 2 I at 1.80 to 2.88 Å and 1 Cs at 3.17 Å, and lies 0.3 Å off the site, and 2 O atoms have moved 0.9 Å off their sites.", "At a charge of −1, HSE06 leaves a force of 0.7 eV/Å, net of any in the perfect cell, on an atom, so that state might gain up to some tenths of an eV by relaxing.", "HSE06 often makes so wide a gap too narrow, by a few tenths of an eV or, in the widest, by over 2 eV, so levels may lie further from one edge or both than is given, and one just inside the true gap may be missed."], "on_the_method": {"known_error": "Twenty donors' levels were 0.13 eV from measured ones on average, but the eight deeper than 0.1 eV were 0.3 off and the worst 1.2."}}, "run_times": {"this_property": ["Our DFT code, r²SCAN single point (68 atoms, 12 k-points): 31 s on 16 vCPUs (Intel Xeon).", "Our DFT code, HSE06 single point with band energies (68 atoms, 4 k-points, bands at 2 k-points): 6.9 min on 32 vCPUs (Intel Xeon).", "Our DFT code, r²SCAN single point with band energies (68 atoms, 16 k-points, bands at 4 k-points): 35 s on 16 vCPUs (Intel Xeon).", "Our DFT code, r²SCAN DFPT Γ-point phonons, permittivity and Born charges with their ground state (68 atoms, 12 k-points, further k-points of its own for the field's response): 17 min on 16 vCPUs (Intel Xeon).", "pydefect, finite-size charge corrections, 13 runs: 2 to 4 s each on 4 vCPUs (AMD EPYC), summing to 32 s.", "Its runs, timed or not, include those on the perfect crystal, and the semilocal search for the defect's structures."]}}